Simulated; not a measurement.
{"formula": "Ba2MnAs2", "space_group": "Ibam", "property": "phonon spectrum", "method": {"name": "harmonic phonons by finite displacements in r²SCAN+rVV10", "program": "The DFT code for the forces and phonopy 4.13 for the interpolation, with our own scripts for the force constants and sums", "known_error": "In our tests of r²SCAN on magnetic insulators, mostly with a U, the highest optical frequency at Γ, without any longitudinal shift, was typically 1% from the measured one and at worst 35% (17 crystals), and the entropy, which lacks the spins' part, up to 22% too low (4)."}, "notes": ["The force constants are from frozen waves at 6 distinct wavevectors, on a superlattice that is at least 12 Å across.", "Its magnetic state has less symmetry than its space group, as has any distortion that comes with it, which can split modes, and where it makes two kinds of one named point, the softer is listed.", "The LO–TO splitting is from Born charges and ε∞ found by perturbation theory with PBEsol+U, on the crystal as relaxed in PBEsol+U, with a U of 3.9 eV on Mn, so the longitudinal modes and the highest frequency are less sure than the rest.", "The optical frequencies at Γ are without the shift of the longitudinal modes.", "The sums over the modes are given whether or not the crystal survives to each temperature, and leave out anharmonicity, thermal expansion and the spins' part.", "An instability between the calculated wavevectors could be missed, as could a weak one to a uniform strain.", "The Debye temperature is that of a Debye spectrum with the same mean frequency, and can lie far from the usual one, which rests on the sound waves.", "The dispersion's lines are in the reciprocal axes of the conventional cell, and run from Γ up to the wave that doubles the primitive cell. A point with * is interpolated, which is least sure for the lowest branches, and can make a real mode imaginary. At ζ = 0 the longitudinal modes have their shift for that direction. The moments make some equivalent directions unlike. Each line is only one of those, and its indices don't say which.", "Wavevectors q are in the reciprocal axes of the conventional cell. After ≡ comes the shortest equivalent one.", "The remaining notes are on the crystal's structure and ground state.", "Without a U, the gap in r²SCAN+rVV10 of a compound with moments on an open d shell can be several times too narrow.", "r²SCAN+rVV10 can choose the wrong magnetic order, or give one to a crystal that really has none."], "values": {"has_imaginary_modes": false, "highest_frequency_cm-1": 222, "optical_frequencies_at_gamma_cm-1": [66, 70, 73, 75, 76, 77, 84, 89, 92, 94, 99, 99, 104, 113, 114, 116, 124, 131, 132, 155, 173, 184, 190, 193, 209, 210, 213], "highest_longitudinal_frequency_at_gamma_cm-1": 222, "frequencies_at_zone_boundary_cm-1": {"q = (0, 0, 1) ≡ (0, 1, 0)": [29, 31, 41, 56, 57, 63, 72, 76, 81, 82, 97, 98, 101, 102, 107, 108, 109, 115, 120, 122, 124, 124, 155, 179, 184, 189, 194, 213, 213, 221], "q = (1/2, 1/2, 0)": [44, 45, 46, 55, 60, 60, 69, 76, 82, 83, 86, 89, 99, 110, 111, 112, 117, 118, 120, 121, 130, 134, 155, 180, 184, 190, 194, 208, 218, 220], "q = (1/2, 0, 1/2)": [53, 53, 60, 60, 65, 65, 73, 73, 76, 76, 90, 90, 101, 101, 106, 106, 119, 119, 126, 126, 133, 134, 172, 172, 194, 194, 205, 205, 209, 209], "q = (0, 1/2, 1/2)": [53, 53, 57, 57, 64, 64, 74, 74, 82, 82, 91, 91, 101, 101, 106, 107, 114, 114, 119, 119, 132, 132, 170, 170, 192, 192, 205, 205, 213, 213]}, "dispersion_cm-1": {"(ζ, 0, 0)": {"ζ = 0": [0, 0, 0, 66, 70, 73, 75, 76, 77, 84, 89, 92, 94, 99, 104, 113, 114, 116, 121, 124, 131, 146, 155, 173, 185, 190, 193, 209, 213, 222], "ζ = 1/2*": [41, 44, 47, 53, 63, 64, 67, 72, 78, 89, 90, 92, 92, 111, 112, 113, 113, 118, 121, 125, 129, 133, 155, 181, 184, 190, 194, 208, 217, 220], "ζ = 1": [29, 31, 41, 56, 57, 63, 72, 76, 81, 82, 97, 98, 101, 102, 107, 108, 109, 115, 120, 122, 124, 124, 155, 179, 184, 189, 194, 213, 213, 221]}, "(0, ζ, 0)": {"ζ = 0": [0, 0, 0, 66, 70, 73, 76, 77, 79, 84, 89, 92, 94, 99, 99, 106, 113, 114, 116, 131, 132, 145, 155, 173, 185, 190, 193, 210, 213, 222], "ζ = 1/2*": [20, 21, 46, 52, 64, 66, 70, 77, 79, 86, 90, 96, 98, 103, 105, 106, 111, 113, 116, 127, 128, 137, 155, 177, 184, 189, 194, 212, 213, 222], "ζ = 1": [29, 31, 41, 56, 57, 63, 72, 76, 81, 82, 97, 98, 101, 102, 107, 108, 109, 115, 120, 122, 124, 124, 155, 179, 184, 189, 194, 213, 213, 221]}, "(0, 0, ζ)": {"ζ = 0": [0, 0, 0, 66, 70, 73, 75, 76, 77, 84, 89, 92, 94, 99, 104, 113, 114, 116, 124, 125, 131, 132, 155, 173, 185, 190, 209, 210, 213, 218], "ζ = 1/2*": [45, 48, 59, 63, 65, 65, 72, 76, 80, 82, 89, 96, 96, 103, 106, 106, 114, 118, 118, 118, 128, 135, 168, 172, 192, 192, 205, 206, 212, 212], "ζ = 1": [29, 31, 41, 56, 57, 63, 72, 76, 81, 82, 97, 98, 101, 102, 107, 108, 109, 115, 120, 122, 124, 124, 155, 179, 184, 189, 194, 213, 213, 221]}}, "density_of_states": {"bin_width_cm-1": 20, "percent_of_modes": [0, 2, 10, 16, 14, 18, 12, 2, 5, 8, 11, 1]}, "mean_frequency_cm-1": 117, "mean_frequency_by_element_cm-1": {"Ba": 81, "Mn": 166, "As": 129}, "debye_temperature_of_the_mean_frequency_K": 225, "widest_gap_cm-1": 9, "branch_groups": [{"branches": 22, "range_cm-1": [0, 146], "kinetic_energy_percent": {"Ba": 53, "As": 37}}, {"branches": 8, "range_cm-1": [155, 222], "kinetic_energy_percent": {"As": 49, "Mn": 48}}], "zero_point_energy_meV_per_atom": 21.8, "vibrational_free_energy_meV_per_atom": {"50 K": 21, "100 K": 14, "200 K": -13, "298 K": -51, "600 K": -213, "1000 K": -488}, "vibrational_entropy_J_per_K_mol_atoms": {"50 K": 6.8, "100 K": 17.8, "200 K": 32.8, "298 K": 42.3, "600 K": 59.4, "1000 K": 72.1}, "isochoric_heat_capacity_J_per_K_mol_atoms": {"50 K": 11.7, "100 K": 19.4, "200 K": 23.3, "298 K": 24.2, "600 K": 24.7, "1000 K": 24.9}, "isochoric_specific_heat_at_298_K_J_per_g_K": 0.252, "mean_on_site_force_constant_N_per_m": {"Ba": 60, "Mn": 98, "As": 83}, "rms_displacement_along_one_axis_at_298_K_Å": {"Ba": 0.112, "Mn": 0.105, "As": 0.107}, "rms_displacement_along_one_axis_at_0_K_Å": {"Ba": 0.042, "Mn": 0.048, "As": 0.046}, "rms_displacement_by_axis_at_298_K_Å": {"Ba": {"a": 0.118, "b": 0.11, "c": 0.107}, "Mn": {"a": 0.102, "b": 0.109, "c": 0.103}, "As": {"a": 0.115, "b": 0.106, "c": 0.099}}}, "structure": {"cell": {"a": 6.999, "b": 13.451, "c": 6.474}, "sites": [["Ba", "8j", 0.1846, 0.3579, 0], ["Mn", "4a", 0, 0, 0.25], ["As", "8j", 0.2025, 0.1069, 0]], "relaxed_in": "r²SCAN+rVV10", "starting_structure": "a calculated one from the Alexandria database"}, "ground_state": {"method": "r²SCAN+rVV10", "program": "dft", "energy_above_hull_meV_per_atom": 0, "magnetic_order": "antiferromagnetic"}, "notes_on_the_results": {"notes": ["The zone's boundary is listed only where a wave doubles the cell. The softest mode there has 44% of its kinetic energy on Ba, 42% on As and 14% on Mn, and moves the atoms mostly along a.", "The forces are those of its calculated antiferromagnetic order at 0 K."]}, "run_times": {"this_property": ["r²SCAN+rVV10 single point, 82 runs (spin-polarised): from 39 s (20 atoms, 120 k-points) to 2.7 min (40 atoms, 60 k-points) on 16 vCPUs (AMD EPYC), summing to 2.3 h.", "PBEsol+U single point (20 atoms, 25 k-points, spin-polarised): 22 s on 4 vCPUs (AMD EPYC).", "PBEsol+U single point, 2 runs (20 atoms, spin-polarised): 15 s (64 k-points) and 26 s (120 k-points) on 16 vCPUs (AMD EPYC).", "PBEsol+U relaxation (20 atoms, 50 k-points, spin-polarised, 5 steps): 22 s on 16 vCPUs (AMD EPYC).", "PBEsol+U single point with band energies, 2 runs (20 atoms, 64 k-points, spin-polarised): 16 s (bands at 5 k-points) and 63 s (bands at 89 k-points) on 16 vCPUs (AMD EPYC).", "PBEsol+U DFPT permittivity and Born charges with their ground state (20 atoms, 64 k-points, further k-points of its own for the field's response, spin-polarised): 8.8 min on 16 vCPUs (AMD EPYC).", "phonopy, phonon spectrum and thermal properties from given force constants (10 atoms): 3 s on 4 vCPUs (Intel Xeon).", "phonopy, phonon density of states from given force constants (10 atoms): 2 s on 4 vCPUs (Intel Xeon).", "phonopy, phonon dispersion from given force constants (10 atoms): 1 s on 4 vCPUs (Intel Xeon).", "Together these used 40 vCPU-hours."]}}